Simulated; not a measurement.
{"formula": "SrCaAgBi", "space_group": "F-43m", "property": "Seebeck coefficient against doping and temperature", "of": {"carriers": "electrons"}, "method": {"name": "Boltzmann equation at a constant relaxation time, on r²SCAN's bands with spin–orbit coupling and without rVV10", "program": "The DFT code and BoltzTraP2 26.3.1", "known_error": "In our tests on six undoped semimetals at 300 K, it had the wrong sign in four, and missed the measured coefficients by 9 to 177 μV/K. In later tests with the DFT code on ScAs and WSi₂, whose bands overlap by over 1 eV, it had the right signs, and missed their small coefficients by up to 7 μV/K. In our tests on 18 doped crystals with gaps under 1 eV in r²SCAN, it missed 76 measured coefficients by 24 μV/K in the median, and nine in ten by under 100."}, "notes": ["BoltzTraP2 interpolated the bands from 481 k-points that symmetry leaves distinct, and misses further points near the edges by about 2 meV.", "Each mass is that of one parabolic band with as many electrons and the same conductivity or Seebeck coefficient. Those are of the electrons alone, and count the undoped crystal's own among them.", "While one sign of carrier conducts, the coefficient depends on how the relaxation time changes with energy, and not on its length. The second set of values has scattering in proportion to the density of states, which in doped crystals missed measurements by more, nearly always falling short, and sometimes had the wrong sign.", "Doping only moves the Fermi level in the static crystal's bands, which is crude at 10²¹ per cm³. Phonon drag and polarons are left out, and whether the crystal can be so doped or so heated isn't calculated.", "The remaining notes are on the crystal's structure and ground state.", "The ground state's two gaps alone don't show whether spin–orbit coupling has inverted the bands."], "caution": "Some of these results are doubtful; see the notes after them.", "values": {"net_doping_per_cm3": [1e+18, 1e+19, 1e+20, 1e+21], "seebeck_coefficient_microvolt_per_K": {"300 K": [-74, -160, -166, -59], "600 K": [-51, -70, -176, -106], "900 K": [-30, -38, -102, -138]}, "seebeck_coefficient_with_scattering_by_density_of_states_microvolt_per_K": {"300 K": [74, 16, -94, -17], "600 K": [58, 52, -18, -38], "900 K": [53, 52, 31, -46]}, "conductivity_over_relaxation_time_1e18_per_ohm_m_s": {"300 K": [3.4, 4.0, 19, 140], "600 K": [14, 14, 21, 120], "900 K": [30, 30, 33, 110]}, "undoped_seebeck_coefficient_microvolt_per_K": {"300 K": -62, "600 K": -48, "900 K": -30}, "undoped_seebeck_coefficient_with_scattering_by_density_of_states_microvolt_per_K": {"300 K": 80, "600 K": 58, "900 K": 53}, "undoped_conductivity_over_relaxation_time_1e18_per_ohm_m_s": {"300 K": 3.4, "600 K": 14, "900 K": 30}, "undoped_carriers_of_each_sign_per_cm3": {"300 K": 8.8e+18, "600 K": 4.4e+19, "900 K": 1.1e+20}, "fermi_level_above_the_conduction_band_bottom_eV": {"300 K": [-0.04, -0.03, 0.04, 0.18], "600 K": [-0.06, -0.06, -0.01, 0.16], "900 K": [-0.08, -0.08, -0.05, 0.13]}, "conductivity_mass_in_electron_masses": {"300 K": [0.14, 0.14, 0.15, 0.21], "600 K": [0.18, 0.18, 0.18, 0.23], "900 K": [0.22, 0.22, 0.22, 0.26]}, "seebeck_mass_in_electron_masses": {"300 K": [1.5, 1.5, 1.6, 2.0], "600 K": [1.7, 1.8, 1.8, 2.0], "900 K": [1.9, 1.9, 1.9, 2.0]}, "highest_power_factor_over_relaxation_time_1e10_W_per_m_K2_s": {"300 K": 57, "600 K": 150, "900 K": 210}, "doping_at_that_power_factor_per_cm3": {"300 K": 3e+20, "600 K": 6e+20, "900 K": 1e+21}, "seebeck_coefficient_at_that_power_factor_microvolt_per_K": {"300 K": -114, "600 K": -131, "900 K": -138}, "gap_of_these_bands_eV": 0.05}, "structure": {"cell": {"a": 7.789}, "sites": [["Sr", "4a", 0, 0, 0], ["Ca", "4b", 0.5, 0.5, 0.5], ["Ag", "4c", 0.25, 0.25, 0.25], ["Bi", "4d", 0.75, 0.75, 0.75]], "relaxed_in": "r²SCAN+rVV10", "starting_structure": "a calculated one from the Alexandria database"}, "ground_state": {"method": "r²SCAN+rVV10", "program": "dft", "energy_above_hull_meV_per_atom": 102, "magnetic_order": "none"}, "notes_on_the_results": {"notes": ["The undoped crystal's own electrons and holes change the coefficient by 10 μV/K or more up to 10¹⁹ per cm³ at 300 K, up to 10²⁰ at 600 K and up to 10²⁰ at 900 K, and the second set's often at heavier doping and lower temperature too. Those values hang on the gap, and on giving electrons and holes the same relaxation time. r²SCAN usually makes a gap too narrow. HSE06 gives these bands a gap of 0.05 eV.", "The bands have a gap of 0.05 eV, against a gap of 0.09 eV without spin–orbit coupling. A narrow gap or an overlap can change much with the method, and these results with it.", "Within 0.3 eV of their bottom, the conduction bands have minima at a point near k = (0.4, 0, 0) (6 valleys), at a point near k = (0.54, 0.5, 0.46) (4 valleys, in one spin–orbit branch, 0.04 eV higher), at a point near k = (0.54, 0.48, 0.48) (4 valleys, in one spin–orbit branch, 0.11 eV higher), at a point near k = (0.45, 0.45, 0.01) (12 valleys, 0.24 eV higher) and further off at other points. Here k is in the reciprocal axes of the conventional cell. Valleys with a barrier of under 15 meV between them count as one. Where the coupling parts the spins, a valley that is named for a point may lie beside it.", "The undoped values hang on the gap, and the coefficient above all on the assumption that electrons and holes have the same relaxation time. At 300, 600 and 900 K the two sets disagree even in its sign, so the bands alone don't settle it.", "The highest power factor is sought among the dopings of 10¹⁷ to 10²¹ per cm³ that give the coefficient the carriers' own sign, and leave the Fermi level within 0.5 eV of the gap. At 900 K it is still rising at one of those limits.", "The remaining notes are on the crystal's structure and ground state.", "In r²SCAN+rVV10, a gap as narrow as this crystal's is often half the real one, or less."]}, "run_times": {"this_property": ["r²SCAN single point, 2 runs (4 atoms): 7 s (4×4×4 k-mesh) and 8 s (7×7×7 k-mesh) on 4 vCPUs (AMD EPYC).", "r²SCAN single point with band energies, 6 runs (4 atoms, 6×6×6 k-mesh): from 9 s (bands at 19 k-points) to 11 s (bands at 51 k-points) on 4 vCPUs (AMD EPYC), summing to 60 s.", "r²SCAN+SOC single point with band energies (4 atoms, 6×6×6 k-mesh, bands at 20 k-points): 21 s on 4 vCPUs (Intel Xeon).", "r²SCAN+SOC single point with band energies, 3 runs (4 atoms, 6×6×6 k-mesh): from 13 s (bands at 85 k-points) to 27 s (bands at 255 k-points) on 16 vCPUs (Intel Xeon), summing to 59 s.", "BoltzTraP2, band interpolation and Boltzmann transport (4 atoms, 8 bands, 481 irreducible k-points): 22 s on 4 vCPUs (AMD EPYC).", "BoltzTraP2, band interpolation and search for valleys (4 atoms, 8 bands, 481 irreducible k-points): 23 s on 4 vCPUs (AMD EPYC).", "Together these used 25 vCPU-minutes."]}}